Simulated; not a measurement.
{"material": "amorphous In₇₂Ga₁₈Zn₁₀ oxide", "nominal_atomic_percent": {"Ga": 7.35, "In": 29.39, "O": 59.18, "Zn": 4.08}, "how_its_cells_were_made": "The learned potential PET-MAD-S 1.6 cooled 6 melts of about 100 atoms (starting temperature 3200 to 3400 K) at 71 to 210 K/ps, with its pressure corrected to DFT's, to 45% of their starting temperature, and then to 300 K in a few ps. VASP, in r²SCAN+rVV10 without spin, then relaxed each glass's atoms and volume at 0 K. Springs kept the hot anions from pairing. So fast a quench leaves more disorder than a real glass has, and the composition may really crystallise or unmix.", "cell": "Number 5 of 6. One cell's values scatter about the glass's.", "atoms_in_the_cell": {"Ga": 7, "In": 29, "O": 58, "Zn": 4}, "structure": {"method": "A learned potential's quench, last relaxed in r²SCAN+rVV10 by our DFT code.", "cubic_cell_side_angstrom": 10.886, "positions_angstrom": {"Ga": [[7.73, 3.81, 8.35], [7.67, 2.67, 0.74], [6.36, 1.33, 8.73], [4.51, 9.74, 2.02], [4.66, 7.43, 10.33], [6.72, 9.9, 10.82], [4.56, 3.93, 8.62]], "In": [[9.06, 7.25, 2.96], [0.52, 4.57, 2.56], [5.8, 2.11, 3.08], [1.49, 3.74, 7.02], [7.57, 8.93, 8.05], [0.65, 6.69, 4.94], [5.78, 8.48, 4.92], [2.2, 9.1, 10.09], [10.05, 8.89, 10.34], [3.88, 1.24, 10.66], [6.62, 5.75, 6.16], [1.78, 5.66, 10.02], [0.02, 1.49, 0.94], [6.83, 5.41, 2.85], [3.88, 1.71, 6.2], [2.66, 1.53, 2.71], [8.96, 3.76, 5.1], [8.1, 10.44, 2.63], [9.38, 0.71, 8.54], [10.85, 1.37, 4.53], [4.49, 4.57, 1.01], [7.61, 6.45, 10.42], [10.0, 6.07, 7.92], [7.37, 0.62, 5.84], [10.82, 9.28, 6.62], [2.65, 9.81, 4.76], [0.38, 9.58, 2.46], [3.79, 4.81, 4.34], [3.17, 6.84, 7.07]], "O": [[6.39, 8.32, 9.88], [0.65, 10.01, 0.38], [3.9, 8.86, 0.49], [6.29, 10.63, 7.68], [7.27, 1.24, 1.83], [3.74, 8.05, 8.75], [5.71, 0.4, 10.21], [1.4, 5.75, 6.57], [9.21, 8.87, 1.56], [6.12, 4.67, 7.95], [6.9, 4.26, 4.6], [4.6, 6.42, 5.57], [3.24, 5.2, 8.52], [6.38, 9.46, 1.67], [0.7, 4.67, 0.58], [10.84, 3.06, 5.77], [9.95, 5.3, 3.88], [7.3, 7.05, 4.11], [3.94, 3.25, 2.83], [2.07, 1.61, 0.67], [8.71, 1.72, 4.63], [10.08, 0.4, 2.55], [2.13, 1.87, 7.47], [3.22, 6.34, 0.52], [6.42, 3.7, 1.67], [8.93, 7.59, 9.1], [6.59, 7.73, 6.76], [9.44, 3.01, 0.96], [5.65, 5.89, 10.62], [0.35, 10.23, 4.83], [7.92, 2.0, 7.58], [0.39, 4.61, 8.72], [2.51, 1.07, 4.75], [0.76, 2.53, 2.9], [8.37, 10.28, 9.93], [4.5, 0.72, 1.92], [4.87, 2.16, 8.04], [7.19, 2.67, 9.85], [8.54, 4.85, 6.86], [0.83, 7.54, 9.76], [0.16, 7.7, 3.22], [2.35, 10.17, 2.68], [5.63, 1.54, 5.03], [4.33, 9.8, 6.01], [8.89, 10.28, 6.95], [10.0, 7.4, 6.32], [4.15, 3.29, 10.34], [4.81, 5.8, 2.72], [4.22, 8.55, 3.44], [7.23, 9.95, 4.43], [8.72, 4.92, 9.48], [10.69, 1.8, 9.67], [1.87, 8.27, 5.99], [8.24, 6.07, 1.46], [0.2, 10.11, 8.53], [3.09, 10.76, 9.21], [2.08, 5.76, 3.49], [3.45, 3.76, 6.02]], "Zn": [[4.41, 9.86, 7.93], [3.32, 7.07, 2.4], [10.24, 3.86, 10.25], [1.39, 0.87, 8.84]]}}, "density": {"method": "The volume that VASP's r²SCAN+rVV10 gave after the learned potential's quench.", "known_error": "It was 4% from the measured density (root mean square) in 45 oxide glasses and dense films.", "g_per_cm3": 6.45}, "thermal_conductivity": {"method": "Calculated by the harmonic theory of Allen and Feldman, in r²SCAN+rVV10 without spin, by our plane-wave PAW DFT code. That relaxed the cell's atoms again at its volume, to 0.003 eV/Å, and found its force constants by perturbation theory, at 500 eV and Γ. They were interpolated to 4×4×4 wavevectors, with the long-ranged forces of the Born charges. A mode's diffusivity sums its couplings to the others by the heat flux, and we gave that sum's delta function a Gaussian's standard deviation of 1 meV, which is four spacings of the lower half of the modes. The modes have Bose–Einstein statistics, and the structure is frozen at every temperature. Anharmonicity, the long free paths of sound waves, any electrons' heat and a film's interfaces are left out.", "known_error": "It usually reads low, and it failed its check on films. For about 55 bulk oxide glasses at room temperature, it gave a median 0.8 of the measured value, and 0.65 to 1.1 for eight in ten. About a quarter of those were measured as diffusivities, which we multiplied by our own heat capacities. For 19 oxide and nitride films the median was 0.8 too, but that range was 0.5 to 1.6, and it predicted the changes between one laboratory's films no better than assuming none. In–Zn and In–Ga–Zn oxides read 0.45 to 0.75, and no oxide of Hf or Zr could be checked. Other temperatures are nearly unchecked, and the cold values can be much lower still, as Si₃N₄'s was at 100 K.", "at_300_k_w_per_m_k": 0.794, "along_x_y_and_z_at_300_k_w_per_m_k": [0.793, 0.802, 0.787], "by_temperature_w_per_m_k": {"100 K": 0.466, "150 K": 0.6, "200 K": 0.691, "250 K": 0.752, "300 K": 0.794, "400 K": 0.845, "500 K": 0.872, "600 K": 0.887}}, "dielectric_response": {"method": "Perturbation theory in r²SCAN+rVV10 by our DFT code, on a shifted 2×2×2 mesh, with the ions' part from the harmonic modes at Γ. One soft mode can dominate that part in a cell.", "known_error": "These weren't themselves checked against measurements. In 356 oxide cells both constants were a median 2% above those of a method in VASP, whose static constant erred by about 25% against measured oxides. That one was 1.6 to 1.8 times too high for five of nine films with much La or Zr, and only 0.4 to 0.6 of the four highest measured constants, those of Nb₂O₅, SrTa₂O₆, LaLuO₃ and a bismuth borate.", "electronic_dielectric_constant": 4.35, "static_dielectric_constant": 15.2, "mean_born_charges_e": {"Ga": 2.99, "In": 3.21, "O": -2.12, "Zn": 2.19}}, "notes_on_the_results": {"remarks": ["1 of the 6 melts showed Bragg peaks at first, and ended amorphous only when cooled again, faster."]}, "run_times": ["r²SCAN+rVV10 relaxation, perturbation theory with a field and Allen–Feldman sums in our DFT code (98 atoms): 650 s on 16 vCPUs (AMD EPYC)."]}